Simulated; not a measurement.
{"formula": "MgAg4Zn3", "space_group": "P4/mmm", "property": "plasma frequency and Fermi velocity", "method": {"name": "r²SCAN", "program": "The DFT code and BoltzTraP2 26.3.1", "known_error": "In our tests on 28 metals, its plasma frequencies missed the measured ones by 13% in the median and were mostly too high, most of all in the magnets Fe and FeSn, at 1.7 and 2.6 times the measured."}, "notes": ["BoltzTraP2 interpolated the bands from 165 irreducible k-points. The sums over the Fermi surface are at 300 K, without spin–orbit coupling. The plasma frequency is Drude's, unscreened. All electrons are taken to have one mean free path λ, which isn't calculated. Correlations that make electrons heavier are left out."], "values": {"plasma_frequency_eV": 8.46, "rms_fermi_velocity_1e5_m_per_s": 13.4, "resistivity_times_mean_free_path_1e-16_ohm_m2": 9.46, "lowest_plasma_frequency_eV": 8.25, "highest_plasma_frequency_eV": 8.56, "resistivity_times_mean_free_path_along_best_axis_1e-16_ohm_m2": 9.23, "resistivity_times_mean_free_path_along_worst_axis_1e-16_ohm_m2": 9.98}, "structure": {"cell": {"a": 4.439, "c": 6.503}, "sites": [["Mg", "1a", 0, 0, 0], ["Ag", "4i", 0, 0.5, 0.2589], ["Zn", "1b", 0, 0, 0.5], ["Zn", "1c", 0.5, 0.5, 0], ["Zn", "1d", 0.5, 0.5, 0.5]], "relaxed_in": "r²SCAN", "starting_structure": "a calculated one from the Alexandria database"}, "ground_state": {"method": "r²SCAN", "program": "dft", "energy_above_hull_meV_per_atom": 12, "magnetic_order": "none"}, "notes_on_the_results": {"notes": ["The plasma frequency is 8.56 eV in the ab plane and 8.25 along c, with a root mean square of 8.46. On their own k-mesh, these sums have 0.24 states per eV and atom at the Fermi level.", "The resistivity times λ is 9.23 × 10⁻¹⁶ Ω m² in the ab plane and 9.98 along c, with a harmonic mean of 9.46."]}, "run_times": {"this_property": ["r²SCAN single point with band energies, 2 runs (8 atoms, 384 k-points): 14 s (bands at 72 k-points) and 18 s (bands at 165 k-points) on 4 vCPUs (AMD EPYC).", "r²SCAN single point with band energies (8 atoms, 384 k-points, bands at 320 k-points): 12 s on 16 vCPUs (AMD EPYC).", "BoltzTraP2, band interpolation and Boltzmann transport, 2 runs (8 atoms, 6 bands): 9 s (165 irreducible k-points) and 10 s (72 irreducible k-points) on 4 vCPUs (AMD EPYC).", "Together these used 6.6 vCPU-minutes."]}}